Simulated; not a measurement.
{"formula": "Am2ON", "space_group": "R-3m", "property": "optical response and colour of a metal", "method": {"name": "r²SCAN", "program": "dft", "known_error": "In our tests on 21 metals, its reflectance near 633 nm missed the measured one by 4 percentage points in the median, but by 19 to 28 in copper, TiN and AuAl₂, and in an earlier test by 38 in VN."}, "notes": ["The spectrum is that of independent particles, without local fields or spin–orbit coupling. The free electrons' damping isn't calculated, but taken as 0.1 eV. The transitions between bands are smeared by 0.1 eV, and their lifetimes, which would smooth peaks and dips, are left out.", "A reflectance is a flat surface's at normal incidence, and the colour is that of its mirror reflection in daylight. They and ε are means over polarisations. The film is free-standing and has that mean ε, and the sunlight is AM1.5G. The sphere is far smaller than the wavelength, and a value for a range is a mean over photon energy. The dip is the lowest clear local minimum from 390 to 750 nm, and its place is only rough.", "These are the figures of the magnetic order that is given, and can change much with that order. The plasma energy and colour can be far off if the moments are false. Correlation, which makes the electrons of a narrow f band heavier, is left out, so the real plasma energies are probably lower. r²SCAN misplaces the f levels of Am, so the transitions from or to them are unreliable.", "The lowest plasmon is taken as the first energy at which ε₁ rises through zero with an ε₂ under 2, or under 5 if that zero is sharp. The strongest peak of energy loss can lie far higher. Over 8 eV ε₁ often grazes zero, so the plasmon can be many eV wide, and another zero could have counted. Its energy hasn't been tested against measurement.", "The remaining notes are on the crystal's structure and ground state.", "Nearly all the compounds of Am from which the hull is built are copies of like elements' compounds, so a missing competing phase is likelier than usual.", "A partly filled 5f shell has several states in r²SCAN, and a calculation can end in one that is up to 0.1 eV per atom above the lowest, with another gap and another ranking of the magnetic orders. In our tests, r²SCAN's volumes for metals with moments on americium ran from 4 to 15% too large. In our tests against measurement, r²SCAN bound trivalent americium too weakly, by about 0.8 eV for each Am atom, and tetravalent by 0.4. So it can make americium divalent where it really isn't.", "The ground state's moments on americium are the spins alone, without the orbital moments that spin–orbit coupling brings. In trivalent americium, the usual kind, the orbital moment cancels the spin, so americium may really have no moment.", "DFT can miss strong correlation in the 5f bands of americium, so the real states at the Fermi level may be quite different.", "r²SCAN can give a metal moments that are too large, or that the real one lacks, and can choose the wrong order."], "caution": "The crystal's structure or ground state is in some doubt; see the notes after the results.", "values": {"unscreened_plasma_energy_of_free_electrons_eV": 2.32, "least_unscreened_plasma_energy_over_polarisations_eV": 1.99, "polarisation_of_plasmon_and_onset": "across c", "lowest_plasmon_eV": 13.81, "interband_onset_eV": null, "reflectance_percent": {"450 nm": 25, "550 nm": 32, "633 nm": 27, "650 nm": 28}, "permittivity_at_633_nm": {"ε1": 4.1, "ε2": 6.2}, "dip_in_reflectance": {"wavelength_nm": 620, "reflectance_percent": 27}, "interband_ε2": {"0.5 eV": 21, "0.75 eV": 8.9, "1 eV": 6.4, "1.25 eV": 5.7, "1.5 eV": 8.4, "2 eV": 5.9, "3 eV": 4.9, "5 eV": 4.2}, "colour_CIELAB": {"L*": 61, "a*": -5, "b*": 6, "C*": 8}, "sunlight_absorbed_by_an_opaque_piece_percent": 66, "daylight_through_a_10_nm_film_percent": 51, "width_of_hyperbolic_range_eV": 0.0, "absorption_of_a_small_sphere_in_water_um2_per_um3": {"400 to 700 nm": 18, "700 to 1350 nm": 11}, "mean_interband_ε2_from_800_to_2500_nm": 8.4}, "structure": {"cell": {"a": 3.557, "c": 17.472}, "sites": [["Am", "6c", 0, 0, 0.2484], ["O", "3a", 0, 0, 0], ["N", "3b", 0, 0, 0.5]], "relaxed_in": "r²SCAN", "starting_structure": "a guess, made by putting other elements into another crystal's structure, with its cell estimated from like compounds, by learned potentials and a fit to DFT's volumes"}, "ground_state": {"method": "r²SCAN", "program": "dft", "energy_above_hull_meV_per_atom": 0, "magnetic_order": "ferromagnetic"}, "notes_on_the_results": {"notes": ["The free electrons' plasma energy is 2.32 eV (2.5 across c and 2.0 along c). The plasmon is given for light polarised across c, where the crystal conducts best. That polarisation's ε₁ first rises through zero at 1.07 eV, but with an ε₂ of 6.4 that is too damped to count as a plasmon. The lowest zero that is sharp, or has little loss, is the plasmon at 13.81 eV.", "Up to 8 eV, the mean ε₂ of the transitions between bands has local peaks of 8.4 at 1.6 eV and 5.4 at 6.5 eV. For light polarised across c, the ε₂ of the transitions between bands is already over 1 at 0.3 eV, the lowest energy that is looked at, so no onset is given. A clear window, in which it stays under 1 just above the plasmon, is looked for only where the plasmon lies under 5 eV.", "At 633 nm, depending on the polarisation, it reflects 25% across c and 31% along c, a contrast of 6 points.", "Between 0.5 and 5 eV, a small sphere of it in water absorbs with its most prominent peak at 1.01 eV, where its cross-section for each volume is 14 μm² per μm³ and ε is −1.3 + 7.1i for the polarisation that absorbs most. By 5 eV that cross-section has risen further, to 34. The sphere's plasmon needs ε₁ near −3.5 and a small ε₂.", "From 1.02 eV to 1.07 eV, ε₁ is negative for one polarisation and positive for another. But to count as hyperbolic it has to be larger in size than ε₂ in both, and no such range is 0.05 eV wide. Within that stretch it comes nearest at 1.04 eV, where ε is −0.66 + 6.8i across c and 0.56 + 5.9i along c.", "The remaining notes are on the crystal's structure and ground state.", "Spin–orbit coupling takes the ground state's density of states at the Fermi level from 0.62 to 1.12 per eV per atom. So large a change may come from a sharp peak, and is then unreliable."]}, "run_times": {"this_property": ["r²SCAN single point with independent-particle optics (4 atoms, 4,000 k-points, 44 empty bands, k·p interpolation between the k-points, spin-polarised): 6.8 min on 16 vCPUs (Intel Xeon)."]}}